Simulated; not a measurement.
{"formula": "BaSr2Au2", "space_group": "P2_1/m", "property": "plasma frequency and Fermi velocity", "method": {"name": "r²SCAN", "program": "The DFT code and BoltzTraP2 26.3.1", "known_error": "In our tests on 28 metals, its plasma frequencies missed the measured ones by 13% in the median and were mostly too high, most of all in the magnets Fe and FeSn, at 1.7 and 2.6 times the measured."}, "notes": ["BoltzTraP2 interpolated the bands from 436 irreducible k-points. The sums over the Fermi surface are at 300 K, without spin–orbit coupling. The plasma frequency is Drude's, unscreened. All electrons are taken to have one mean free path λ, which isn't calculated. Correlations that make electrons heavier are left out."], "values": {"plasma_frequency_eV": 2.61, "rms_fermi_velocity_1e5_m_per_s": 3.88, "resistivity_times_mean_free_path_1e-16_ohm_m2": 30.5, "lowest_plasma_frequency_eV": 2.22, "highest_plasma_frequency_eV": 2.9, "resistivity_times_mean_free_path_along_best_axis_1e-16_ohm_m2": 25.6, "resistivity_times_mean_free_path_along_worst_axis_1e-16_ohm_m2": 40.0}, "structure": {"cell": {"a": 6.082, "b": 5.019, "c": 12.006, "beta": 99.01}, "sites": [["Ba", "2e", 0.0907, 0.25, 0.2858], ["Sr", "2e", 0.2556, 0.25, 0.9694], ["Sr", "2e", 0.3918, 0.25, 0.6186], ["Au", "2e", 0.7244, 0.25, 0.8657], ["Au", "2e", 0.8594, 0.25, 0.5191]], "relaxed_in": "r²SCAN", "starting_structure": "a calculated one from the Alexandria database"}, "ground_state": {"method": "r²SCAN", "program": "dft", "energy_above_hull_meV_per_atom": 27, "magnetic_order": "none"}, "notes_on_the_results": {"notes": ["The plasma frequency is 2.90 eV along b, 2.65 at 14° from a and 2.22 at 14° from the normal to the ab plane, with a root mean square of 2.61. On their own k-mesh, these sums have 0.63 states per eV and atom at the Fermi level.", "The resistivity times λ is 25.6 × 10⁻¹⁶ Ω m² along b, 29.3 at 27° from [10−1] and 40.0 at 10° from [101], with a harmonic mean of 30.5."]}, "run_times": {"this_property": ["r²SCAN single point with band energies, 5 runs (10 atoms, 140 k-points): from 14 s (bands at 180 k-points) to 31 s (bands at 320 k-points) on 16 vCPUs (AMD EPYC), summing to 1.8 min.", "BoltzTraP2, band interpolation and Boltzmann transport, 3 runs (10 atoms): from 3 s (6 bands, 66 irreducible k-points) to 3 s (5 bands, 436 irreducible k-points) on 4 vCPUs (AMD EPYC), summing to 9 s.", "Together these used 29 vCPU-minutes."]}}